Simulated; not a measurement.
{"formula": "DyFeO3", "space_group": "Pnma", "property": "altermagnetism and spin splitting", "method": {"name": "r²SCAN+U (U = 2.5 eV on Fe)", "program": "our DFT code", "known_error": "Its classing of a given order agreed with a second analysis for all 137 antiferromagnets in our tests, and r²SCAN overstated the largest splitting by 40% in the one metal that we set against photoemission (Yang et al., arXiv:2405.12575)."}, "notes": ["A mean splitting is over a k-mesh with points where symmetry allows no splitting, which in our tests made it typically 5% too low, and can hide most of a small one.", "The class leaves out the moments of the 4f electrons that are held in the core, and so holds only while those have no order of their own.", "The remaining notes are on the crystal's structure and ground state.", "Dy is calculated as trivalent, with its 4f electrons held in the core, so their moment and levels are left out. Its PAW file is pslibrary's, regenerated with an added f projector that was set by agreement with VASP.", "In our tests on oxides, the gap in r²SCAN with a U missed measured ones by 0.5 eV on average, and was about as often too wide as too narrow.", "r²SCAN+U can choose the wrong magnetic order, or give one to a crystal that really has none."], "structure": {"cell": {"a": 5.599, "b": 7.617, "c": 5.272}, "sites": [["Dy", "4c", 0.0696, 0.25, 0.4803], ["Fe", "4a", 0, 0, 0], ["O", "4c", 0.4597, 0.25, 0.6132], ["O", "8d", 0.1956, 0.5581, 0.6928]], "relaxed_in": "r²SCAN+U (U = 2.5 eV on Fe)", "starting_structure": "a measured one from the Crystallography Open Database"}, "values": {"is_altermagnet_without_4f_moments": true, "largest_spin_moment_within_a_sphere_without_4f_moments_μB": 3.93, "wave_type": "d", "mean_splitting_in_the_top_1_eV_of_filled_states_eV": 0.018, "mean_splitting_in_the_bottom_1_eV_of_empty_states_eV": 0.006, "largest_splitting_in_those_filled_states_eV": 0.107, "is_clearly_below_other_sorts_of_order": true, "best_other_order_less_best_altermagnet_meV_per_magnetic_atom": 28}, "ground_state": {"method": "r²SCAN+U", "program": "our DFT code", "energy_above_hull_meV_per_atom": 0, "magnetic_order_without_4f_moments": "antiferromagnetic"}, "notes_on_the_results": {"notes": ["In the calculated order, spins are opposed in all of the Fe–Fe pairs at 3.81 Å and in all at 3.85 Å. The real crystal's pattern can be another.", "It is an altermagnet, of d-wave type. No translation or inversion takes one spin's atoms to the other's, but a twofold screw rotation does. So the two spins' bands are split, with a sign that changes across two surfaces through Γ. Of the orders that were searched, the best that isn't an altermagnet lies 28 meV per Fe higher. That compares the best order of each sort on the structure and k-points of the search's rougher runs, and so leaves out what each gains by relaxing. An order that alternates from cell to cell is no altermagnet. For each of the 7 distinct ways to double the cell, the one that is most like this order was also run, with no atom moved from this order's own relaxed structure. The lowest of those, which alternates across the (010) planes, lies 30 meV per Fe higher. The energy that is given for the best other order counts the lowest of the doubled cells too.", "The splittings leave out spin–orbit coupling, and are between each band and the same band of the other spin at its k-point. The largest splitting found in the top 1 eV of the filled states is 0.11 eV, between −0.93 and −0.82 eV from the valence top, at a point near k = (0.1, 0.12, 0.25). Bands are paired in order of energy, which understates a splitting where they cross. Here k is in the reciprocal axes of the conventional cell."]}, "run_times": {"this_property": ["Our DFT code, r²SCAN+U single point, 8 runs (spin-polarised): from 16 s (20 atoms, 128 k-points) to 62 s (40 atoms, 64 k-points) on 16 vCPUs (AMD EPYC), summing to 5.9 min."]}}